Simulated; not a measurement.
{"formula": "NbMo4Cr", "space_group": "P4/mmm", "property": "orbital make-up of the electronic states", "method": {"name": "r²SCAN, with Löwdin's projections of the states", "program": "our DFT code", "known_error": "In our tests on 61 crystals, our DFT code and VASP agreed within 0.05 eV on a centre and 1 point on a share nine times in ten, but another choice of orbitals often changes a share by 10 to 60% of itself, and typically moves a centre by 0.1 eV, or by 0.3 for an early metal's d and 0.7 for a metal's p."}, "notes": ["Our DFT code projects the states on free atoms' orbitals, made orthogonal by Löwdin's method, and our own script averages over energy, so counts and shares are approximate.", "A shell's centre is the mean energy of the middle 80% of its filled states, over all its element's atoms, and its marks are the means around their 10% and 90% points. Its count includes its share of the bonds, so a formally empty shell has one too.", "Energies are from the Fermi level, and states are counted down to −17 eV. A shell may have gaps between its marks, so its centre is a mean and needn't be a level. Weight in a distant band can pull a mark far out, and the centre too.", "Densities of states are of both spins, and are converged to about 5%, except beside narrow peaks and in dips. Those at the Fermi level are averaged over about 0.1 eV, so beside a steep edge they take in its tail.", "The rest of the states lies in shells that aren't named, such as most elements' outer s, or in no orbital, as between the atoms. Most metals' empty p shells aren't projected on, so their neighbours' counts and shares take in part of that weight.", "The remaining notes are on the crystal's structure and ground state.", "r²SCAN puts the magnetic metals Cr, Fe and Co too low in energy beside many of their compounds, so one that has been made can seem unstable, most of all where that element is among its competing phases.", "r²SCAN can give a metal moments that are too large, or that the real one lacks, and can choose the wrong order."], "caution": "The crystal's structure or ground state is in some doubt; see the notes after the results.", "values": {"filled_shells": {"Nb 4d": {"electrons_per_atom": 4.2, "centre_eV": -2.47, "lower_mark_eV": -4.3, "upper_mark_eV": -0.8}, "Mo 4d": {"electrons_per_atom": 5.2, "centre_eV": -2.64, "lower_mark_eV": -4.4, "upper_mark_eV": -0.9}, "Cr 3d": {"electrons_per_atom": 5.0, "centre_eV": -2.17, "lower_mark_eV": -3.9, "upper_mark_eV": -0.7}}, "states_at_the_fermi_level_per_eV_per_atom": 0.43, "mean_states_per_eV_per_atom_in_ranges_from_the_fermi_level": {"−1.5 to 0 eV": 0.94, "−0.3 to 0 eV": 0.52, "0 to 0.3 eV": 0.45, "0 to 1.5 eV": 0.92}, "shares_at_the_fermi_level_percent": {"Mo 4d": 50, "Cr 3d": 20, "Nb 4d": 13, "the rest": 17}, "states_at_the_fermi_level_per_eV_per_atom_of_its_element": {"Nb 4d": 0.33, "Mo 4d": 0.32, "Cr 3d": 0.51}}, "structure": {"cell": {"a": 3.138, "c": 9.406}, "sites": [["Nb", "1a", 0, 0, 0], ["Mo", "2g", 0, 0, 0.3395], ["Mo", "2h", 0.5, 0.5, 0.1765], ["Cr", "1d", 0.5, 0.5, 0.5]], "relaxed_in": "r²SCAN", "starting_structure": "a calculated one from the Alexandria database"}, "ground_state": {"method": "r²SCAN", "program": "our DFT code", "energy_above_hull_meV_per_atom": 97, "magnetic_order": "ferromagnetic", "kind_of_order_is_decided_in_this_method": false}, "repeats": [{"of": "the analysis of the shells", "report": ["Our own script projected VASP's r²SCAN states of our DFT code's structure on free atoms' orbitals, made orthogonal by Löwdin's method, so counts and shares are approximate.", "Filled states per atom, of the shells that this analysis covers, with their centre, and in brackets their mean energies around the 10% and the 90% mark: Nb 4d, 4.2 electrons at −2.48 eV (−4.30 to −0.83); Mo 4d, 5.2 electrons at −2.64 eV (−4.39 to −0.92); Cr 3d, 5.0 electrons at −2.17 eV (−3.93 to −0.68).", "Energies are from the Fermi level, and states are counted down to −17 eV. A shell may have gaps between its marks, and a little weight in a distant band can pull either one far out."]}, {"of": "the analysis of the Fermi level", "report": ["Our own script projected VASP's r²SCAN states of our DFT code's structure on free atoms' orbitals, made orthogonal by Löwdin's method, so counts and shares are approximate.", "States at the Fermi level, per eV and per atom of each element: Nb 4d 0.349, Mo 4d 0.337 and Cr 3d 0.527. So the states there are 13% Nb 4d, 50% Mo 4d, 20% Cr 3d and 17% in other orbitals.", "All the states, of both spins, per eV and atom: 0.448 at the Fermi level. Below it they average 0.521 over 0.3 eV and 0.945 over 1.5 eV, and above it 0.447 and 0.920.", "Within 1.5 eV of the Fermi level, and averaged over about 0.1 eV, that density is highest (1.58) at the lower end of that range. It is lowest (0.42) at +0.05 eV."]}], "notes_on_the_results": {"notes": ["Within 1.5 eV of the Fermi level the density of states, per eV and atom and averaged over about 0.1 eV, is highest (1.57) at the lower end of that range. Within 1.5 eV of the Fermi level it is lowest (0.43) at +0.05 eV.", "The remaining notes are on the crystal's structure and ground state.", "The magnetic order is undecided, since the lowest states are too close to rank with confidence."]}, "run_times": {"this_property": ["Our DFT code, r²SCAN single point with density of states (6 atoms, 484 k-points, 3,087-point k-mesh for the density of states, spin-polarised): 16 s on 16 vCPUs (AMD EPYC)."]}}